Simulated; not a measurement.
{"formula": "Li6Si2O7", "space_group": "P-42_1m", "property": "Seebeck coefficient against doping and temperature", "of": {"carriers": "holes"}, "method": {"name": "Boltzmann equation at a constant relaxation time, on r²SCAN's bands with spin–orbit coupling", "program": "The DFT code and BoltzTraP2 26.3.1", "known_error": "In our only tests with gaps over 1 eV in r²SCAN, on three oxides and TiCoSb, whose gaps reach 2.2 eV, it fell short of all 14 measured coefficients, typically by a third."}, "notes": ["BoltzTraP2 interpolated the bands from 63 k-points that symmetry leaves distinct, and misses further points near the edges by about 3 meV.", "Each mass is that of one parabolic band with as many holes and the same conductivity or Seebeck coefficient.", "The values without an axis are for grains of all orientations side by side.", "While one sign of carrier conducts, the coefficient depends on how the relaxation time changes with energy, and not on its length. The second set of values has scattering in proportion to the density of states, which in doped crystals missed measurements by more, nearly always falling short, and sometimes had the wrong sign.", "Doping only moves the Fermi level in the static crystal's bands, which is crude at 10²¹ per cm³. Phonon drag and polarons are left out, and whether the crystal can be so doped or so heated isn't calculated.", "The remaining notes are on the crystal's structure and ground state.", "The gap in r²SCAN is typically 20 to 30% too narrow, by our tests."], "caution": "Some of these results are doubtful; see the notes after them.", "values": {"net_doping_per_cm3": [1e+18, 1e+19, 1e+20, 1e+21], "seebeck_coefficient_microvolt_per_K": {"300 K": [787, 589, 391, 196], "600 K": [850, 652, 454, 256], "900 K": [885, 686, 488, 290]}, "seebeck_coefficient_with_scattering_by_density_of_states_microvolt_per_K": {"300 K": [738, 540, 344, 161], "600 K": [830, 631, 433, 239], "900 K": [877, 679, 481, 284]}, "seebeck_coefficient_by_axis_microvolt_per_K": {"a": {"300 K": [769, 571, 373, 178], "600 K": [847, 648, 450, 255], "900 K": [893, 695, 497, 300]}, "c": {"300 K": [800, 602, 404, 209], "600 K": [853, 654, 456, 257], "900 K": [879, 681, 482, 283]}}, "conductivity_over_relaxation_time_1e18_per_ohm_m_s": {"300 K": [0.0031, 0.031, 0.3, 2.8], "600 K": [0.0021, 0.021, 0.21, 2.0], "900 K": [0.0016, 0.016, 0.16, 1.6]}, "conductivity_over_relaxation_time_by_axis_1e18_per_ohm_m_s": {"a": {"300 K": [0.002, 0.02, 0.2, 1.7], "600 K": [0.0012, 0.012, 0.12, 1.1], "900 K": [0.00096, 0.0096, 0.096, 0.93]}, "c": {"300 K": [0.0053, 0.053, 0.52, 4.9], "600 K": [0.0038, 0.038, 0.38, 3.6], "900 K": [0.0029, 0.029, 0.29, 2.8]}}, "fermi_level_below_the_valence_band_top_eV": {"300 K": [-0.18, -0.12, -0.06, 0.0], "600 K": [-0.42, -0.3, -0.18, -0.05], "900 K": [-0.67, -0.49, -0.31, -0.13]}, "conductivity_mass_in_electron_masses": {"300 K": [9.2, 9.2, 9.3, 10], "600 K": [14, 14, 14, 14], "900 K": [17, 17, 17, 18]}, "seebeck_mass_in_electron_masses": {"300 K": [9.7, 9.7, 9.7, 9.3], "600 K": [7.9, 7.9, 7.9, 7.7], "900 K": [6.9, 6.9, 6.9, 6.7]}, "highest_power_factor_over_relaxation_time_1e10_W_per_m_K2_s": {"300 K": 11, "600 K": 13, "900 K": 13}, "doping_at_that_power_factor_per_cm3": {"300 K": 1e+21, "600 K": 1e+21, "900 K": 1e+21}, "seebeck_coefficient_at_that_power_factor_microvolt_per_K": {"300 K": 196, "600 K": 256, "900 K": 290}, "gap_of_these_bands_eV": 5.59}, "structure": {"cell": {"a": 7.693, "c": 4.83}, "sites": [["Li", "4e", 0.1109, 0.6109, 0.1854], ["Li", "8f", 0.0827, 0.136, 0.2036], ["Si", "4e", 0.3558, 0.8558, 0.3212], ["O", "2c", 0, 0.5, 0.8157], ["O", "4e", 0.3692, 0.8692, 0.656], ["O", "8f", 0.0985, 0.1635, 0.7897]], "relaxed_in": "r²SCAN", "starting_structure": "a measured one from the Crystallography Open Database"}, "ground_state": {"method": "r²SCAN", "program": "dft", "energy_above_hull_meV_per_atom": 16, "magnetic_order": "none"}, "notes_on_the_results": {"notes": ["The holes are so heavy that they may hop rather than move in bands, which the calculation assumes.", "The bands have a gap of 5.59 eV, against a gap of 5.59 eV without spin–orbit coupling.", "Within 0.3 eV of their top, the valence bands have maxima at A (one valley, shared by 2 bands), at Z (one valley, 0.04 eV lower), at a point near k = (0, 0, 0.42) (2 valleys, 0.06 eV lower), at Z (one valley, in one spin–orbit branch, 0.10 eV lower) and further off at other points. Here k is in the reciprocal axes of the conventional cell. Valleys with a barrier of under 15 meV between them count as one. Where the coupling parts the spins, a valley that is named for a point may lie beside it.", "The highest power factor is sought among the dopings of 10¹⁷ to 10²¹ per cm³ that give the coefficient the carriers' own sign, and leave the Fermi level within 0.5 eV of the gap. At 300, 600 and 900 K it is still rising at one of those limits."]}, "run_times": {"this_property": ["r²SCAN+SOC single point with band energies, 3 runs (30 atoms, 45 k-points): from 20 s (bands at 24 k-points) to 38 s (bands at 62 k-points) on 16 vCPUs (AMD EPYC), summing to 80 s.", "BoltzTraP2, band interpolation and Boltzmann transport (30 atoms, 30 bands, 63 irreducible k-points): 6 s on 4 vCPUs (Intel Xeon).", "BoltzTraP2, band interpolation and search for valleys (30 atoms, 30 bands, 63 irreducible k-points): 2 s on 4 vCPUs (Intel Xeon).", "Together these used 22 vCPU-minutes."]}}